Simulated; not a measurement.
{"formula": "Co0.5Fe0.5B", "space_group": "Pnma", "property": "random alloy", "of": {"alloy": "Co1-xFexB", "x": 0.5}, "method": {"name": "r²SCAN on a special quasirandom cell of 64 atoms, at 0 K and without the entropy of mixing", "program": "The DFT code, and icet 4.0 for the arrangement", "known_error": "We have no test on such alloys, and in our tests on eight alloys of two metals, the mixing energy missed the measured or fitted one by 17 meV per atom on average, and by 48 in Cu–Au."}, "notes": ["The cell's spins were started in the antiferromagnetic order that was found for FeB. No other start was tried, so a lower state may exist, and a real alloy's spins may be disordered. The mixing energy is taken from each end member's own lowest state, which for CoB has no moments.", "In our tests on metals, r²SCAN made strong magnets' moments 14% too large on average, and gave moments to many that have no magnetic order, which can also shift a mixing energy.", "The distances are means over each shared site's 7 nearest atoms.", "r²SCAN puts the magnetic metals Cr, Fe and Co too low in energy beside many of their compounds, so one that has been made can seem unstable, most of all where that element is among its competing phases. In our tests, the formation energies of CoSb, Co₂P, Zr₂Co, HfCo₂, FeGe, FeSi and Cr₃Si lay about 0.1 to 0.2 eV per atom above measured ones, but those of Pt's alloys with Cr or Fe (CrPt₃, FePt, FePt₃ and Fe₃Pt) lay about as far below."], "structure": {"cell": {"a": 5.351, "b": 2.954, "c": 3.963}, "sites": [[{"Co": 0.5, "Fe": 0.5}, "4c", 0.1781, 0.25, 0.1235], ["B", "4c", 0.0345, 0.25, 0.621]], "relaxed_in": "r²SCAN", "starting_structure": "one between the relaxed CoB and FeB, both begun in the structure of CoB, which is a measured one from the Crystallography Open Database"}, "values": {"mixing_energy_meV_per_atom": 31.3, "interaction_parameter_eV_per_shared_site": 0.25, "formation_energy_eV_per_atom": -0.235, "net_spin_moment_μB_per_atom": null, "mean_sizes_of_spin_moments_in_atomic_spheres_μB": {"Fe": 1.85, "Co": 0.27}, "density_g_per_cm3": 7.23, "volume_Å3_per_atom": 7.83, "volume_above_vegards_law_percent": -0.2, "mean_nearest_neighbour_distances_Å": {"Co–B": 2.12, "Fe–B": 2.14}}, "ground_state": {"method": "r²SCAN", "program": "dft", "energy_above_hull_meV_per_atom": 41}, "notes_on_the_results": {"notes": ["Among measured and predicted phases the hull is of CoB (Pnma) and FeB (Cmcm), and lies 10 meV per atom below the end members in this structure, from which the mixing energy is taken.", "The mixing energy takes the end members on the cell's own k-points, and would be 31.3 meV per atom with them on their usual meshes. In our tests on small cells of metals, the k-points left errors of up to 4 meV per atom in the mixing energy.", "The cell's net moment of 0.15 μB per atom doesn't count as a value, since it depends on how this one arrangement shares the atoms between the two directions of spin.", "The structure is the supercell's average, in CoB's symmetry, and the atoms lie up to 0.11 Å from its sites. A learned potential took the relaxation's first steps, and DFT finished it.", "The formation energy is relative to ferromagnetic bcc Fe, ferromagnetic fcc Co (lower in r²SCAN than its usual form) and α-rhombohedral B.", "Another structure of this formula, one from the Materials Project in space group Pmc2_1, is level with the crystal, and has nearly the same volume."]}, "run_times": {"this_property": ["r²SCAN single point, 26 runs (8 atoms): from 5 s (490 k-points, light settings) to 17 s (504 k-points, spin-polarised, light settings) on 4 vCPUs (AMD EPYC), summing to 4.3 min.", "r²SCAN single point, 20 runs: from 6 s (16 atoms, 250 k-points, spin-polarised, light settings) to 9.9 min (64 atoms, 210 k-points, spin-polarised) on 16 vCPUs, summing to 14 min.", "r²SCAN relaxation, 6 runs: from 10 s (8 atoms, 600 k-points, 12 steps) to 10 min (64 atoms, 90 k-points, spin-polarised, 6 steps) on 16 vCPUs, summing to 12 min.", "r²SCAN single point with band energies, 3 runs: from 8 s (8 atoms, 756 k-points, bands at 550 k-points) to 26 s (16 atoms, 648 k-points, bands at 449 k-points, spin-polarised) on 16 vCPUs (AMD EPYC), summing to 48 s.", "r²SCAN single point with band energies (8 atoms, 756 k-points, bands at 14 k-points): 8 s on 4 vCPUs (AMD EPYC).", "The learned potential PET-OMat, first guess at the structure, which DFT may not use (8 atoms): 7 s on 4 vCPUs (Intel Xeon).", "The learned potential PET-OMat, relaxations of the shaken end members, with the choice of their supercell (64 atoms): 17 s on 4 vCPUs (Intel Xeon).", "icet and the learned potential PET-OMat, search for a special quasirandom structure, and its relaxation to start DFT from (64 atoms): 23 s on 4 vCPUs (Intel Xeon).", "Together these used 7.4 vCPU-hours.", "Its runs, timed or not, include those on its pure end members."]}}